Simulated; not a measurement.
{"formula": "Th6Si2PTe3", "space_group": "C2/m", "property": "relaxed structure and formation energy", "method": {"name": "r²SCAN+rVV10", "program": "our DFT code"}, "notes": ["A learned potential took the relaxation's first steps, and DFT finished it. No distortion of lower symmetry was looked for, except any that an order of spins or orbitals brings, so the crystal may be unstable against one.", "The values with spin–orbit coupling rest on a further run, with no atom moved. All the others leave it out. In our tests on ThN and ThTe, the coupling raised the formation energy by 0.01 eV per atom in our DFT code, but by 0.06 and 0.03 in VASP.", "The hull is built from a list of measured and predicted phases of these elements, in the same method. Most of those were relaxed by a learned potential and then loosely by DFT, which in a few left the potential's cell as it was.", "In our tests the cohesive energies of Th to Cm missed by up to 1 eV per atom.", "The states at the Fermi level are averaged over about 0.1 eV.", "A label such as Th1 counts that element's sites, in the structure's order.", "Our list of phases has no other structure of this formula, so none was compared.", "Thorium has no stable isotope, so this crystal is radioactive."], "structure": {"cell": {"a": 19.228, "b": 4.281, "c": 8.851, "beta": 106.42}, "sites": [["Th", "4i", 0.1559, 0, 0.1025], ["Th", "4i", 0.1761, 0, 0.5612], ["Th", "4i", 0.4924, 0, 0.7772], ["Si", "4i", 0.3347, 0, 0.6689], ["P", "2a", 0, 0, 0], ["Te", "2c", 0, 0, 0.5], ["Te", "4i", 0.3322, 0, 0.1672]], "relaxed_in": "r²SCAN+rVV10", "before_relaxation": {"source": "a calculated one from the Alexandria database", "space_group": "C2/m", "cell": {"a": 19.251, "b": 4.3, "c": 8.848, "beta": 106.31}, "sites": [["Th", "4i", 0.1556, 0, 0.1014], ["Th", "4i", 0.1758, 0, 0.5609], ["Th", "4i", 0.493, 0, 0.7773], ["Si", "4i", 0.3347, 0, 0.6694], ["P", "2a", 0, 0, 0], ["Te", "2c", 0, 0, 0.5], ["Te", "4i", 0.3317, 0, 0.1673]]}}, "values": {"formation_energy_eV_per_atom": -1.262, "energy_above_hull_meV_per_atom": 1, "cohesive_energy_eV_per_atom": 6.16, "band_gap_eV": 0.0, "states_at_fermi_level_per_eV_per_atom": 0.56, "unenhanced_sommerfeld_coefficient_mJ_per_K2_per_mol_of_atoms": 1.31, "density_g_per_cm3": 8.85, "volume_Å3_per_atom": 29.12, "magnetic_order": "none", "formation_energy_with_spin_orbit_eV_per_atom": -1.259, "band_gap_with_spin_orbit_eV": 0.0, "states_at_fermi_level_with_spin_orbit_per_eV_per_atom": 0.55, "dimensions_of_bonding": 3, "is_polar": false, "nearest_neighbours_Å": {"Th–P": 2.88, "Th–Si": 2.91, "Th–Te": 3.26}, "neighbours": {"Th1": "1 P at 2.88 Å, 2 Si at 2.92 Å, 3 Te (2 at 3.26 and 1 at 3.27 Å) and 3 Th (2 at 3.95 and 1 at 3.97 Å)", "Th2": "3 Si (2 at 2.92 and 1 at 2.93 Å), 3 Te (2 at 3.26 and 1 at 3.27 Å) and 3 Th (2 at 3.95 and 1 at 3.97 Å)", "Th3": "2 P at 2.89 Å, 1 Si at 2.91 Å, 3 Te (1 at 3.27 and 2 at 3.29 Å) and 3 Th (1 at 3.87 and 2 at 3.95 Å)", "Si": "6 Th (1 at 2.91, 4 at 2.92 and 1 at 2.93 Å) [octahedron, angles 85 to 95°]", "P": "6 Th (2 at 2.88 and 4 at 2.89 Å) [PTh₆ octahedron, angles 84 to 96°]", "Te1 and Te2": "6 Th at 3.26 to 3.29 Å [TeTh₆ octahedron, angles 80 to 99°]"}, "lowest_mixture_of_other_formulas": [{"formula": "Th2SiTe", "space_group": "R-3m", "share_of_atoms": 0.667, "formation_energy_eV_per_atom": -1.117, "structure_is_from": "Alexandria"}, {"formula": "Th2PTe", "space_group": "P6_3/mmc", "share_of_atoms": 0.333, "formation_energy_eV_per_atom": -1.556, "structure_is_by_analogy": true}], "energy_above_that_mixture_meV_per_atom": 1}, "notes_on_the_results": {"notes": ["Through its 1 P and 3 Te, Th1 shares edges with 5 Th, and corners with 10 Th (Th–P/Te–Th 82 to 180°). Through its 3 Te, Th2 shares edges with 3 Th, and corners with 9 Th (Th–Te–Th 82 to 180°). Through its 2 P and 3 Te, Th3 shares edges with 8 Th, and corners with 9 Th (Th–P/Te–Th 82 to 180°). That count leaves out Si.", "The formation energy is relative to fcc Th, diamond Si, black P (measured enthalpies usually start from red P or else from white P, which lies higher) and trigonal Te.", "No lower state came from starting with parallel or opposed spins."], "on_the_method": {"known_error": "On compounds with a large volume per atom in our tests, it missed measured formation enthalpies by 0.06 eV per atom and volumes by 1.7% on average. Its competing phases and elements may have used any of our builds. Put on one zero, their energies agreed within 0.13 meV per atom in nine of ten, but about one magnetic run in fifty ended in another state."}}, "run_times": {"relaxation_and_ground_state": ["The learned potential PET-MAD, first guess at the structure, which DFT may not use (12 atoms): 15 s on 4 vCPUs (AMD EPYC).", "Our DFT code, r²SCAN+rVV10 single point (12 atoms, 36 k-points, spin-polarised): 45 s on 4 vCPUs (Intel Xeon).", "Our DFT code, r²SCAN+rVV10 single point, 11 runs (12 atoms): from 9 s (96 k-points, light settings) to 31 s (96 k-points, spin-polarised, light settings) on 16 vCPUs (Intel Xeon), summing to 3.6 min.", "Our DFT code, r²SCAN+rVV10 relaxation (12 atoms, 135 k-points, 6 steps): 30 s on 16 vCPUs (Intel Xeon).", "Our DFT code, r²SCAN+rVV10 single point with band energies (12 atoms, 135 k-points, bands at 196 k-points): 25 s on 16 vCPUs (Intel Xeon).", "Our DFT code, r²SCAN+rVV10 single point with density of states (12 atoms, 80 k-points, 640-point k-mesh for the density of states): 33 s on 16 vCPUs (Intel Xeon).", "Our DFT code, r²SCAN+rVV10+SOC single point with density of states (12 atoms, 80 k-points, 640-point k-mesh for the density of states): 2.4 min on 16 vCPUs (Intel Xeon).", "Together these used 2.1 vCPU-hours."]}}